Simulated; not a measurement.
{"formula": "Li4AlCrO6", "space_group": "C2", "property": "magnetic ground state among collinear orders", "method": {"name": "r²SCAN+U (U = 1 eV on Cr)", "program": "dft", "known_error": "On oxides and halides with a U in our tests, it told rightly whether a magnet has a net moment or is an antiferromagnet in 158 of 184, missed measured ordered moments by 0.3 μB on average, and gave an order to 10 of 11 that really have none. Its competing phases and elements may have used any of our builds. Put on one zero, their energies agreed within 0.13 meV per atom in nine of ten, but about one magnetic run in fifty ended in another state."}, "notes": ["The moments are spins alone, and a site's is that within a sphere whose radius is about 0.4 of its atom's shortest bond.", "A label such as O3 counts that element's sites, in the structure's order."], "caution": "Some of these results are doubtful; see the notes after them.", "values": {"magnetic_order": "ferromagnetic", "kind_of_order_is_decided_in_this_method": true, "net_moment_μB_per_formula_unit": 1.0, "magnetisation_T": 0.12, "site_moments_μB": {"Cr": 1.0, "O3": -0.03}, "list_of_orders": [{"order": "parallel spins", "energy_meV_per_magnetic_atom": 0}, {"order": "spins opposed in none of the Cr–Cr pairs at 4.89 Å and all at 5.00 Å", "energy_meV_per_magnetic_atom": 2.2}, {"order": "spins opposed in 1/4 of the Cr–Cr pairs at 4.89 Å and half at 5.00 Å", "energy_meV_per_magnetic_atom": 3.3}, {"order": "spins opposed in all of the Cr–Cr pairs at 4.89 Å and none at 5.00 Å", "energy_meV_per_magnetic_atom": 5.2}]}, "structure": {"cell": {"a": 4.901, "b": 8.452, "c": 4.999, "beta": 109.59}, "sites": [["Li", "2a", 0, 0, 0], ["Li", "2a", 0, 0.3204, 0], ["Li", "2a", 0, 0.6706, 0], ["Li", "2b", 0, 0.163, 0.5], ["Al", "2b", 0, 0.4958, 0.5], ["Cr", "2b", 0, 0.8312, 0.5], ["O", "4c", 0.2128, 0.6631, 0.7257], ["O", "4c", 0.2415, 0.8419, 0.2792], ["O", "4c", 0.2466, 0.4795, 0.2788]], "relaxed_in": "r²SCAN+U (U = 1 eV on Cr)", "starting_structure": "a calculated one from the Open Quantum Materials Database"}, "ground_state": {"method": "r²SCAN+U", "program": "dft", "energy_above_hull_meV_per_atom": 68}, "notes_on_the_results": {"notes": ["By their coarse meshes of k-points, the list's energies can be several meV off.", "This is the lowest state found from eight collinear starts. The list's distances and energies, per Cr, are from rougher runs with fewer k-points, on the structure relaxed from parallel spins. With the full k-points, and relaxed only where that promised a gain, the best other state lies 2.2 meV per Cr higher. The list leaves out further states, from +6.3 up.", "The electrons with a U may settle in several states, and this is the lowest that a search found in this cell.", "In our tests on oxides of tetravalent or pentavalent Cr, so narrow a gap in r²SCAN with a U was typically a quarter of HSE06's. So it may be several times too narrow, though the only one that we could set against measurement was too wide."]}}